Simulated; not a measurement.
{"formula": "LaMnO3", "space_group": "Pnma", "property": "a calculation that gave no result", "of": {"calculation": "a metal's optical spectrum", "settings": {"wavelength": 633, "thickness": 10, "windows": true}}, "method": {"name": "a metal's optical spectrum, for the crystal as relaxed in r²SCAN+U (U = 1.7 eV on Mn)", "program": "dft"}, "notes": ["The remaining notes are on the crystal's structure and ground state.", "r²SCAN+U can choose the wrong magnetic order, or give one to a crystal that really has none."], "caution": "The crystal's structure or ground state is in some doubt; see the notes after the results.", "structure": {"cell": {"a": 5.56, "b": 7.865, "c": 5.548}, "sites": [["La", "4c", 0.0297, 0.25, 0.4934], ["Mn", "4a", 0, 0, 0], ["O", "4c", 0.4876, 0.25, 0.5728], ["O", "8d", 0.2181, 0.5391, 0.722]], "relaxed_in": "r²SCAN+U (U = 1.7 eV on Mn)", "starting_structure": "a measured one from the Crystallography Open Database"}, "ground_state": {"method": "r²SCAN+U", "program": "dft", "energy_above_hull_meV_per_atom": 0, "magnetic_order": "ferromagnetic", "kind_of_order_is_decided_in_this_method": false}, "notes_on_the_results": {"notes": ["It was stopped before it finished.", "The remaining notes are on the crystal's structure and ground state.", "A state with opposed spins, which keeps the starting structure's unequal bonds, lies a little higher, and the real crystal may be in it.", "The crystal comes out as a metal with its U, which suits insulators: a U favours moments, and an order of charges or orbitals that would open a gap can be missed."]}, "run_times": {"this_calculation": ["r²SCAN+U single point with independent-particle optics, unfinished (20 atoms, 392 k-points, 146 empty bands, spin-polarised): 5.0 h on 16 vCPUs (AMD EPYC)."]}}